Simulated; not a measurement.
{"formula": "Ca3Co4O9", "space_group": "P1", "property": "magnetic ground state among collinear orders", "method": {"name": "r²SCAN+U (U = 2.3 eV on Co)", "program": "dft", "known_error": "On oxides and halides with a U in our tests, it told rightly whether a magnet has a net moment or is an antiferromagnet in 158 of 184, missed measured ordered moments by 0.3 μB on average, and gave an order to 10 of 11 that really have none. Its competing phases and elements may have used any of our builds. Put on one zero, their energies agreed within 0.13 meV per atom in nine of ten, but about one magnetic run in fifty ended in another state."}, "notes": ["The moments are spins alone, and a site's is that within a sphere whose radius is about 0.4 of its atom's shortest bond.", "A label such as Co11 counts that element's sites, in the structure's order.", "In our tests on oxides, the gap in r²SCAN with a U missed measured ones by 0.5 eV on average, and was about as often too wide as too narrow.", "With a U, an order of the d orbitals can distort a crystal far more than it really does."], "caution": "Some of these results are doubtful; see the notes after them.", "structure": {"cell": {"a": 5.292, "b": 10.953, "c": 11.038, "alpha": 81.24, "beta": 89.99, "gamma": 89.58}, "sites": [["Ca", "1a", 0, 0, 0], ["Ca", "1a", 0.0001, 0.578, 0.5774], ["Ca", "1a", 0.002, 0.8403, 0.3184], ["Ca", "1a", 0.0207, 0.1634, 0.4193], ["Ca", "1a", 0.0237, 0.6772, 0.8967], ["Ca", "1a", 0.0517, 0.3271, 0.0493], ["Ca", "1a", 0.0538, 0.5158, 0.2655], ["Ca", "1a", 0.9584, 0.9201, 0.6586], ["Ca", "1a", 0.9989, 0.2606, 0.7405], ["Co", "1a", 0.4696, 0.1152, 0.6447], ["Co", "1a", 0.471, 0.7243, 0.6724], ["Co", "1a", 0.4728, 0.9033, 0.8702], ["Co", "1a", 0.4729, 0.936, 0.4467], ["Co", "1a", 0.4896, 0.1905, 0.916], ["Co", "1a", 0.4911, 0.6496, 0.4001], ["Co", "1a", 0.5224, 0.066, 0.1894], ["Co", "1a", 0.5241, 0.7857, 0.1306], ["Co", "1a", 0.529, 0.4635, 0.797], ["Co", "1a", 0.5298, 0.3775, 0.5253], ["Co", "1a", 0.5744, 0.3163, 0.2671], ["Co", "1a", 0.5748, 0.5428, 0.0491], ["O", "1a", 0.2415, 0.311, 0.2713], ["O", "1a", 0.245, 0.5254, 0.0464], ["O", "1a", 0.2891, 0.9953, 0.3097], ["O", "1a", 0.2896, 0.8431, 0.0078], ["O", "1a", 0.2918, 0.0223, 0.5539], ["O", "1a", 0.2926, 0.8176, 0.7643], ["O", "1a", 0.2952, 0.2671, 0.5907], ["O", "1a", 0.2951, 0.5747, 0.7284], ["O", "1a", 0.313, 0.3308, 0.866], ["O", "1a", 0.3139, 0.1282, 0.0629], ["O", "1a", 0.3155, 0.5099, 0.4504], ["O", "1a", 0.3161, 0.7093, 0.2518], ["O", "1a", 0.3519, 0.0745, 0.8157], ["O", "1a", 0.3526, 0.7649, 0.5016], ["O", "1a", 0.7211, 0.421, 0.6607], ["O", "1a", 0.7217, 0.9216, 0.1589], ["O", "1a", 0.7408, 0.1628, 0.2525], ["O", "1a", 0.7517, 0.4217, 0.1582], ["O", "1a", 0.7531, 0.679, 0.0736], ["O", "1a", 0.7614, 0.3493, 0.4114], ["O", "1a", 0.7613, 0.4908, 0.9106], ["O", "1a", 0.8027, 0.125, 0.6356], ["O", "1a", 0.8033, 0.9387, 0.4602], ["O", "1a", 0.8042, 0.7147, 0.6832], ["O", "1a", 0.8039, 0.899, 0.859], ["O", "1a", 0.8237, 0.1895, 0.9318], ["O", "1a", 0.8256, 0.6511, 0.3857]], "relaxed_in": "r²SCAN+U (U = 2.3 eV on Co)", "starting_structure": "a calculated one from the Materials Project"}, "values": {"magnetic_order": "ferrimagnetic", "kind_of_order_is_decided_in_this_method": true, "net_moment_μB_per_formula_unit": 0.0, "site_moments_μB": {"Co11": 2.71, "Co12": -2.69, "Co5": 2.71, "Co6": -2.71, "Co1": -2.7, "Co2": 2.7, "Co3": -2.68, "Co4": 2.69, "Co9": -2.78, "Co10": 2.77, "Co7": -2.73, "Co8": 2.77, "O18": 0.08, "O16": 0.05, "O5": -0.08, "O6": 0.07, "O1": 0.31, "O2": -0.32, "O13": -0.1, "O14": 0.1, "O26": 0.25, "O27": -0.25, "O9": 0.11, "O11": -0.1, "O10": -0.06, "O12": 0.06, "O22": -0.28, "O24": 0.29, "O25": -0.31, "O23": 0.3, "O21": -0.34, "O20": 0.35, "O17": -0.13, "O7": 0.07, "O8": -0.07, "O3": 0.06}, "list_of_orders": [{"order": "the ground state's order (spins opposed in all of the Co–Co pairs at 2.96 Å, 3/4 at 3.02 Å, half at 3.07 Å, 2/3 at 3.12 Å and none at 5.30 Å)", "energy_meV_per_magnetic_atom": -105}, {"order": "spins opposed in all of the Co–Co pairs at 2.96 Å, 3/4 at 3.02 Å, half at 3.07 Å, half at 3.12 Å and none at 5.30 Å", "energy_meV_per_magnetic_atom": -93}, {"order": "spins opposed in all of the Co–Co pairs at 2.96 Å, all at 3.02 Å, all at 3.07 Å, 1/3 at 3.12 Å and none at 5.30 Å", "energy_meV_per_magnetic_atom": -92}, {"order": "spins opposed in all of the Co–Co pairs at 2.96 Å, 3/4 at 3.02 Å, all at 3.07 Å, 1/3 at 3.12 Å and none at 5.30 Å", "energy_meV_per_magnetic_atom": -92}, {"order": "parallel spins", "energy_meV_per_magnetic_atom": 0}]}, "ground_state": {"method": "r²SCAN+U", "program": "dft", "energy_above_hull_meV_per_atom": 117}, "notes_on_the_results": {"notes": ["By their coarse meshes of k-points, the list's energies can be several meV off.", "The crystal's relaxation began in space group Cmm2 with 48 atoms in the primitive cell, and didn't keep that symmetry.", "Its opposed Co moments are equal, as in an antiferromagnet, and it counts as ferrimagnetic only because no symmetry relates their sites. Spins are opposed in all of the Co12–Co8 pairs at 2.95 Å and in all of the Co3–Co8 pairs at 2.98 Å.", "This is the lowest state found from 53 collinear starts. The list's distances and energies, per Co, are from rougher runs with fewer k-points, on the structure relaxed from parallel spins. With the two compared states relaxed and with the full k-points, this state lies 120 meV per Co below parallel spins. The list leaves out further states, from −91 up.", "The electrons with a U may settle in several states, and the search for others didn't end, so a lower one may have been missed. The orbitals with a U have less symmetry than the starting structure, and the atoms were free to follow."]}}